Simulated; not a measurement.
{"formula": "Y6SnP2Te3", "space_group": "C2/m", "property": "plasma frequency and Fermi velocity", "method": {"name": "r²SCAN+rVV10", "program": "The DFT code and BoltzTraP2 26.3.1", "known_error": "In our tests on 28 metals, its plasma frequencies missed the measured ones by 13% in the median and were mostly too high, most of all in the magnets Fe and FeSn, at 1.7 and 2.6 times the measured."}, "notes": ["BoltzTraP2 interpolated the bands from 481 irreducible k-points. The sums over the Fermi surface are at 300 K, without spin–orbit coupling. The plasma frequency is Drude's, unscreened. All electrons are taken to have one mean free path λ, which isn't calculated. Correlations that make electrons heavier are left out."], "structure": {"cell": {"a": 18.597, "b": 4.196, "c": 8.589, "beta": 104.53}, "sites": [["Y", "4i", 0.1663, 0, 0.1127], ["Y", "4i", 0.1761, 0, 0.5645], ["Y", "4i", 0.4889, 0, 0.7509], ["Sn", "2a", 0, 0, 0], ["P", "4i", 0.3311, 0, 0.6619], ["Te", "2c", 0, 0, 0.5], ["Te", "4i", 0.3355, 0, 0.1675]], "relaxed_in": "r²SCAN+rVV10", "starting_structure": "a calculated one from the Alexandria database"}, "values": {"plasma_frequency_eV": 3.26, "rms_fermi_velocity_1e5_m_per_s": 5.6, "resistivity_times_mean_free_path_1e-16_ohm_m2": 27.4, "lowest_plasma_frequency_eV": 2.43, "highest_plasma_frequency_eV": 3.76, "resistivity_times_mean_free_path_along_best_axis_1e-16_ohm_m2": 20.8, "resistivity_times_mean_free_path_along_worst_axis_1e-16_ohm_m2": 45.3}, "ground_state": {"method": "r²SCAN+rVV10", "program": "dft", "energy_above_hull_meV_per_atom": 31, "magnetic_order": "none"}, "notes_on_the_results": {"notes": ["The plasma frequency is 3.76 eV along b, 3.44 at 18° from the normal to the bc plane and 2.43 at 18° from c, with a root mean square of 3.26. On their own k-mesh, these sums have 0.35 states per eV and atom at the Fermi level.", "The resistivity times λ is 20.8 × 10⁻¹⁶ Ω m² along b, 25.6 at 9° from [101] and 45.3 at 22° from c, with a harmonic mean of 27.4."]}, "run_times": {"this_property": ["r²SCAN+rVV10 single point with band energies, 5 runs (12 atoms, 160 k-points): from 18 s (bands at 80 k-points) to 30 s (bands at 320 k-points) on 16 vCPUs (AMD EPYC), summing to 2.1 min.", "BoltzTraP2, band interpolation and Boltzmann transport, 3 runs (12 atoms): from 3 s (3 bands, 80 irreducible k-points) to 3 s (3 bands, 481 irreducible k-points) on 4 vCPUs (AMD EPYC), summing to 9 s.", "Together these used 35 vCPU-minutes."]}}